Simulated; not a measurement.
{"formula": "HfRuAl", "space_group": "P-62m", "property": "Bader charges", "method": {"name": "r²SCAN, with Bader's analysis of the density", "program": "our DFT code", "known_error": "In our tests on over 100 crystals, our DFT code's and VASP's mean charges of an element differed by 0.01 e in the median, and by about 0.3 e at most, in perchlorates, where our DFT code's match a calculation with all the electrons."}, "notes": ["Sites are numbered by element in the order of the structure's list, and are given only where an element's atoms differ by 0.05 e or more.", "A Bader charge is not an oxidation state: in a salt it's usually smaller, and in an alloy it also counts how the atoms share the space.", "Our own script averages the atoms' charges, and gives any maximum of the density on a bond between two like atoms of a non-metal or metalloid to those atoms.", "Electrons between the atoms, as in an electride, count as an atom's unless the density has a maximum there.", "The values leave out spin–orbit coupling."], "structure": {"cell": {"a": 7.288, "c": 3.255}, "sites": [["Hf", "3f", 0.3949, 0, 0], ["Ru", "1a", 0, 0, 0], ["Ru", "2d", "1/3", "2/3", 0.5], ["Al", "3g", 0.7309, 0, 0.5]], "relaxed_in": "r²SCAN", "starting_structure": "a calculated one from the Alexandria database"}, "values": {"mean_charges_e": {"Hf": 1.51, "Ru": -2.82, "Al": 1.31}, "charges_of_unlike_sites_e": {"Ru1": -3.27, "Ru2": -2.6}, "mean_basin_volumes_Å3": {"Hf": 13.9, "Ru": 26.8, "Al": 9.2}}, "ground_state": {"method": "r²SCAN", "program": "our DFT code", "energy_above_hull_meV_per_atom": 89, "magnetic_order": "none"}, "run_times": {"this_property": ["Our DFT code, r²SCAN single point with Bader charges (9 atoms, 735 k-points): 39 s on 4 vCPUs (Intel Xeon)."]}}